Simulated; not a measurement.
{"formula": "YAuSnSeS2", "space_group": "Cmcm", "property": "spin–orbit splittings at the band edges", "method": {"name": "r²SCAN with spin–orbit coupling", "program": "dft", "known_error": "In our tests on 11 semiconductors with no atom heavier than tellurium, r²SCAN's split-off energies were typically 5% under the measured ones (in Carrier and Wei, arXiv:cond-mat/0403409), while its gaps are usually too narrow, and its spin splittings have had only one test against measurement (Sakano et al., arXiv:1205.3005)."}, "notes": ["The bands, and so the gap, were made self-consistent with spin–orbit coupling, with no atom moved.", "The crystal has an inversion, which with time reversal keeps every level twofold, so no band's spins are split.", "Coordinates of k are in the reciprocal axes of the conventional cell."], "caution": "The crystal's structure or ground state is in some doubt; see the notes after the results.", "structure": {"cell": {"a": 4.072, "b": 14.024, "c": 10.43}, "sites": [["Y", "4a", 0, 0, 0], ["Au", "4c", 0, 0.3531, 0.25], ["Sn", "4c", 0, 0.7028, 0.25], ["Se", "4c", 0, 0.0676, 0.25], ["S", "8f", 0, 0.3684, 0.0257]], "relaxed_in": "r²SCAN+rVV10", "starting_structure": "a calculated one from the Open Quantum Materials Database"}, "values": {"r²SCAN_gap_without_the_coupling_eV": 0.68, "r²SCAN_gap_with_the_coupling_eV": 0.61, "valence_top_at": "Γ", "conduction_bottom_at": "zone-boundary point k = (0.5, 0.5, 0)", "valence_spin_splitting_meV": 0, "valence_spin_splitting_coefficient_α_eV_Å": 0, "conduction_spin_splitting_meV": 0, "conduction_spin_splitting_coefficient_α_eV_Å": 0}, "ground_state": {"method": "r²SCAN+rVV10", "program": "dft", "energy_above_hull_meV_per_atom": 112, "magnetic_order": "none"}, "notes_on_the_results": {"notes": ["Without the coupling, neither edge is a threefold level that lies clear of the other bands, so no split-off energy is given.", "The remaining notes are on the crystal's structure and ground state.", "At its size, the gap in r²SCAN+rVV10 is typically 20 to 40% too narrow, by our tests, and can be under half the real one."]}, "run_times": {"this_property": ["r²SCAN single point, 2 runs (12 atoms): 13 s (48 k-points) and 18 s (144 k-points) on 4 vCPUs (AMD EPYC).", "r²SCAN single point with band energies (12 atoms, 96 k-points, bands at 99 k-points): 12 s on 16 vCPUs (AMD EPYC).", "r²SCAN single point with band energies (12 atoms, 96 k-points, bands at 18 k-points): 20 s on 4 vCPUs (AMD EPYC).", "r²SCAN+SOC single point with band energies (12 atoms, 81 k-points, with a search for the band edges over many further k-points): 16 s on 16 vCPUs (AMD EPYC).", "Together these used 11 vCPU-minutes."]}}